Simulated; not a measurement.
{"formula": "C26H24N2O10S2Zn", "space_group": "P-1", "property": "Bader charges", "method": {"name": "r²SCAN+rVV10, with Bader's analysis of the density", "program": "our DFT code", "known_error": "In our tests on over 100 crystals, our DFT code's and VASP's mean charges of an element differed by 0.01 e in the median, and by about 0.3 e at most, in perchlorates, where our DFT code's match a calculation with all the electrons."}, "notes": ["Sites are numbered by element in the order of the structure's list, and are given only where an element's atoms differ by 0.05 e or more.", "A Bader charge is not an oxidation state: in a salt it's usually smaller, and in an alloy it also counts how the atoms share the space.", "Our own script averages the atoms' charges, and gives any maximum of the density on a bond between two like atoms of a non-metal or metalloid to those atoms.", "The remaining notes are on the crystal's structure and ground state.", "In a crystal of molecules, the gap in r²SCAN+rVV10 was typically 35 to 45% narrower than by G₀W₀ in our tests."], "values": {"mean_charges_e": {"N": -1.32, "H": 0.15, "Zn": 1.39, "C": 0.31, "O": -1.27, "S": 1.24}, "charges_of_unlike_sites_e": {"H1": 0.11, "H2": 0.11, "H3": 0.13, "H4": 0.12, "H5": 0.66, "H6": 0.11, "H7": 0.06, "H8": 0.07, "H9": 0.06, "H10": 0.09, "H11": 0.12, "H12": 0.11, "C1": -0.01, "C2": 0.59, "C3": -0.02, "C4": 1.73, "C5": 0.5, "C6": 0.0, "C7": 1.76, "C8": -0.21, "C9": -0.03, "C10": -0.04, "C11": -0.23, "C12": -0.04, "C13": -0.03, "O1": -1.24, "O2": -1.33, "O3": -1.26, "O4": -1.25, "O5": -1.25}, "mean_basin_volumes_Å3": {"N": 12.6, "H": 5.7, "Zn": 9.0, "C": 9.4, "O": 16.4, "S": 17.1}}, "structure": {"cell": {"a": 8.229, "b": 8.876, "c": 8.975, "alpha": 77.23, "beta": 86.33, "gamma": 75.01}, "sites": [["N", "2i", 0.0429, 0.0508, 0.7556], ["H", "2i", 0.1297, 0.2432, 0.3422], ["H", "2i", 0.1565, 0.4655, 0.1105], ["H", "2i", 0.177, 0.49, 0.9062], ["H", "2i", 0.2404, 0.7685, 0.8664], ["H", "2i", 0.2892, 0.5519, 0.398], ["H", "2i", 0.2879, 0.2699, 0.7679], ["H", "2i", 0.361, 0.4397, 0.0246], ["H", "2i", 0.3606, 1.0007, 0.3256], ["H", "2i", 0.377, 0.064, 0.8596], ["H", "2i", 0.4669, 0.6177, 0.7207], ["H", "2i", 0.4834, 0.2133, 0.8707], ["H", "2i", 0.4718, 0.2678, 0.5463], ["Zn", "1a", 0, 0, 0], ["C", "2i", 0.0286, 0.7345, 0.4645], ["C", "2i", 0.0585, 0.8117, 0.3115], ["C", "2i", 0.1051, 0.1861, 0.4582], ["C", "2i", 0.1193, 0.5736, 0.558], ["C", "2i", 0.1712, 0.9703, 0.6783], ["C", "2i", 0.2056, 0.0359, 0.5238], ["C", "2i", 0.2093, 0.7581, 0.2095], ["C", "2i", 0.2339, 0.4263, 0.0162], ["C", "2i", 0.2686, 0.8184, 0.7494], ["C", "2i", 0.3363, 0.9486, 0.4435], ["C", "2i", 0.3611, 0.1888, 0.8641], ["C", "2i", 0.3945, 0.7361, 0.6679], ["C", "2i", 0.4289, 0.801, 0.5144], ["O", "2i", 0.058, 0.5207, 0.6799], ["O", "2i", 0.0681, 0.2126, 0.0098], ["O", "2i", 0.2219, 0.851, 0.0835], ["O", "2i", 0.2599, 0.4932, 0.5081], ["O", "2i", 0.3193, 0.631, 0.2547], ["S", "2i", 0.247, 0.2188, 0.0359]], "relaxed_in": "r²SCAN+rVV10", "starting_structure": "a measured one from the Crystallography Open Database"}, "ground_state": {"method": "r²SCAN+rVV10", "program": "our DFT code", "energy_above_hull_meV_per_atom": 211, "magnetic_order": "none"}, "notes_on_the_results": {"notes": ["The remaining notes are on the crystal's structure and ground state.", "Its volume ends 6% smaller than in the measured structure from which it began. The calculation leaves out thermal and zero-point expansion."]}, "run_times": {"this_property": ["Our DFT code, r²SCAN+rVV10 single point with Bader charges (65 atoms, 75 k-points): 42 s on 16 vCPUs (AMD EPYC)."]}}